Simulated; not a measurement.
{"formula": "TaW6Mo5", "space_group": "Immm", "property": "orbital make-up of the electronic states", "method": {"name": "r²SCAN, with Löwdin's projections of the states", "program": "our DFT code", "known_error": "In our tests on 61 crystals, our DFT code and VASP agreed within 0.05 eV on a centre and 1 point on a share nine times in ten, but another choice of orbitals often changes a share by 10 to 60% of itself, and typically moves a centre by 0.1 eV, or by 0.3 for an early metal's d and 0.7 for a metal's p."}, "notes": ["Our DFT code projects the states on free atoms' orbitals, made orthogonal by Löwdin's method, and our own script averages over energy, so counts and shares are approximate.", "A shell's centre is the mean energy of the middle 80% of its filled states, over all its element's atoms, and its marks are the means around their 10% and 90% points. Its count includes its share of the bonds, so a formally empty shell has one too.", "Energies are from the Fermi level, and states are counted down to −17 eV. A shell may have gaps between its marks, so its centre is a mean and needn't be a level. Weight in a distant band can pull a mark far out, and the centre too.", "Densities of states are of both spins, and are converged to about 5%, except beside narrow peaks and in dips. Those at the Fermi level are averaged over about 0.1 eV, so beside a steep edge they take in its tail.", "The rest of the states lies in shells that aren't named, such as most elements' outer s, or in no orbital, as between the atoms. Most metals' empty p shells aren't projected on, so their neighbours' counts and shares take in part of that weight.", "These states are calculated without spin–orbit coupling, which would split Ta 5d and W 5d."], "structure": {"cell": {"a": 4.486, "b": 6.336, "c": 13.452}, "sites": [["Ta", "2a", 0, 0, 0], ["W", "4h", 0, 0.247, 0.5], ["W", "8l", 0, 0.2514, 0.168], ["Mo", "2d", 0.5, 0, 0.5], ["Mo", "4i", 0, 0, 0.3332], ["Mo", "4j", 0.5, 0, 0.167]], "relaxed_in": "r²SCAN", "starting_structure": "a calculated one from the Alexandria database"}, "values": {"filled_shells": {"Ta 5d": {"electrons_per_atom": 4.0, "centre_eV": -2.76, "lower_mark_eV": -5.0, "upper_mark_eV": -1.0}, "W 5d": {"electrons_per_atom": 4.8, "centre_eV": -2.95, "lower_mark_eV": -5.0, "upper_mark_eV": -1.2}, "Mo 4d": {"electrons_per_atom": 5.2, "centre_eV": -3.0, "lower_mark_eV": -5.1, "upper_mark_eV": -1.2}}, "states_at_the_fermi_level_per_eV_per_atom": 0.41, "mean_states_per_eV_per_atom_in_ranges_from_the_fermi_level": {"−1.5 to 0 eV": 0.6, "−0.3 to 0 eV": 0.39, "0 to 0.3 eV": 0.43, "0 to 1.5 eV": 0.69}, "shares_at_the_fermi_level_percent": {"Mo 4d": 41, "W 5d": 38, "Ta 5d": 6, "the rest": 15}, "states_at_the_fermi_level_per_eV_per_atom_of_its_element": {"Ta 5d": 0.28, "W 5d": 0.31, "Mo 4d": 0.4}}, "ground_state": {"method": "r²SCAN", "program": "our DFT code", "energy_above_hull_meV_per_atom": 21, "magnetic_order": "none"}, "notes_on_the_results": {"notes": ["Within 1.5 eV of the Fermi level the density of states, per eV and atom and averaged over about 0.1 eV, is highest (1.27) at the lower end of that range. Within 1.5 eV of the Fermi level it is lowest (0.39) at −0.15 eV."]}, "run_times": {"this_property": ["Our DFT code, r²SCAN single point with density of states (12 atoms, 8×8×8 k-mesh, 16×16×16 k-mesh for the density of states): 68 s on 16 vCPUs (AMD EPYC)."]}}